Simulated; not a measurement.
{"formula": "In2O3", "space_group": "Ia-3", "property": "point defect", "of": {"defect": "Se on O's site"}, "method": {"name": "HSE06 supercell at one k-point, with the atoms relaxed from where r²SCAN left them after a search in PBEsol, and corrected for its size, with r²SCAN's changes of energy in a larger supercell of 160 atoms", "program": "VASP 6.6.1, with our DFT code for the band gap and the permittivities, and pydefect 0.10.1 for the correction", "known_error": "This sort of defect wasn't checked systematically, but donors' levels deeper than 0.1 eV were 0.3 eV from measured ones on average, and anion vacancies' 0.5 eV; those tests had no larger supercell and no relaxation in the hybrid. This method failed a later check on impurities of many sorts, though it would have passed without the cases in Ge. It missed 11 of 52 measured levels, and we allowed at most a fifth. With each missed one put at a band edge, it was off by 17% of the gap on average, and a guess of mid-gap by 24%. That leaves out 54 more, which it hadn't settled or hadn't been run for. Of the 33 in hosts other than Ge it missed 2, and was off by 9%, against that guess's 24%."}, "notes": ["No charge more positive than +4 was calculated, though it may reach one, so a level may be missing. An electron that might trap itself beside it wasn't sought. Only the nearest neighbours are listed, so longer bonds may be left out.", "The remaining notes are on the crystal's structure and ground state.", "The gap of an oxide of Zn, Cd, In or tetravalent Sn in r²SCAN is often half the real one."], "caution": "Some of these results are doubtful; see the notes after them.", "structure": {"cell": {"a": 10.158}, "sites": [["In", "8a", 0, 0, 0], ["In", "24d", 0.2839, 0, 0.25], ["O", "48e", 0.0954, 0.1402, 0.6321]], "relaxed_in": "r²SCAN", "starting_structure": "a measured one from the Crystallography Open Database"}, "values": {"host_band_gap_eV": 2.6, "stable_charges": [4, 2, 0], "further_charges_may_be_stable": true, "transition_levels": [{"charges": "+4/+2", "above_valence_band_eV": 1.09, "below_conduction_band_eV": 1.51}, {"charges": "+2/0", "above_valence_band_eV": 1.65, "below_conduction_band_eV": 0.94}]}, "ground_state": {"method": "r²SCAN", "program": "our DFT code", "energy_above_hull_meV_per_atom": 0, "magnetic_order": "none"}, "notes_on_the_results": {"notes": ["Charges from +4 to −2 were calculated, in a supercell of 80 atoms whose images lie 10.2 Å apart. There, at one mean-value k-point, away from Γ, VASP relaxed 50 defect structures with PBEsol, and then, with r²SCAN, the best at each charge that the defect held. A relaxation stops, often at its first step in the second functional, once it is predicted to gain under 4 meV more in the first or 8 meV in the second, and that gain is counted. One that runs out of steps may have up to 50 meV left. The size correction (after Kumagai and Oba) uses a static permittivity of 10.5.", "VASP then relaxed the perfect cell and six of the defect's structures in HSE06, on the same lattice. The perfect cell's atoms hardly moved. The valence-band top is the perfect cell's highest level, moved by r²SCAN's step from its k-point to the true top, and the gap of 2.6 eV is HSE06's by our DFT code.", "With r²SCAN, VASP also relaxed the states that are stable or nearly so in a larger supercell, of 160 atoms whose images lie 14.4 Å apart, and corrected them likewise. That changed their energies by +0.02 eV at +4, +0.08 eV at +3, +0.06 eV at +2, −0.01 eV at +1 and −0.07 eV at 0. HSE06 wasn't run in that cell, and its energies at those charges are given the same changes.", "As the Fermi level rises through the gap, the defect's charge goes from +4 to +2, then 0. (+4/+2) lies 1.09 eV above the valence-band top and 1.51 eV below the conduction-band bottom. It takes more than one electron at once (negative U), and there the charge +3 lies 1.19 eV higher. (+2/0) lies 1.65 eV above the valence-band top and 0.94 eV below the conduction-band bottom. It takes more than one electron at once (negative U), and there the charge +1 lies 0.31 eV higher. No negative state was found to be stable in the gap.", "Counting from the valence-band top, the study from r²SCAN's energies, in the same gap, has (+4/+2) at 1.07 eV; (+2/0) at 1.62 eV.", "At a charge of 0, it has 4 In at 2.41 to 2.57 Å and 2 O at 2.81 to 2.93 Å, where O had 4 In at 2.14 to 2.22 Å and 2 O at 2.83 to 2.96 Å, and lies 0.3 Å off the site. At a charge of +2, it has 1 O at 1.81 Å, where O had 4 In at 2.14 to 2.22 Å (of which 4 In are now 2.43 to 3.27 Å away), and lies 0.9 Å off the site. At a charge of +4, it has 2 O at 1.76 Å, where O had 4 In at 2.14 to 2.22 Å (of which 4 In are now 2.63 to 3.81 Å away), and lies 1.8 Å off the site, and one In atom has moved 1.6 Å away from the defect's site.", "The defect's own relaxation in HSE06 gained 0.04 eV at +4, 0.06 eV at +3, 0.04 eV at +2, 0.02 eV at +1 and 0.02 eV at 0.", "The following capture's numbers are only for information, and aren't settled, since one of its two states isn't counted as stable. At a charge of 0 the defect can capture a hole from the valence-band top, which frees 1.34 eV. The atoms then move, by 3.6 amu^½ Å in mass-weighted distance, and give 0.83 eV to phonons, so the emission peaks at 0.51 eV. Of that relaxation, 0.25 eV is the correction for the cell's size, mostly for the ions' polarisation beyond it. The motion and its forces are only those within the cell. By the forces that set off that motion, the phonons' mean energy is 40 meV, and so the Huang–Rhys factor is 21. That makes the band 0.43 eV wide at half its height in the cold, and 0.53 eV at 300 K. The two states' parabolas cross 0.08 eV up, which is the classical barrier to capture without light. Any error in HSE06's gap passes into these energies. This capture is at the level (+1/0), 1.34 eV above the valence-band top and 1.25 eV below the conduction-band bottom. That isn't among the levels above, since the state at a charge of +1 misses being stable by 0.31 eV where it comes nearest. In that state, with one unpaired electron and 74% of the atoms' spin on one O and one Se, it has 2 O at 2.40 to 2.89 Å and 4 In at 2.43 to 2.84 Å, where O had 4 In at 2.14 to 2.22 Å and 1 O at 2.83 Å, and lies 0.6 Å off the site.", "HSE06 often makes so wide a gap too narrow, by a few tenths of an eV or, in the widest, by over 2 eV, so levels may lie further from one edge or both than is given, and one just inside the true gap may be missed.", "The functionals r²SCAN and HSE06 agree that this defect can turn positive (a donor level), and that it is stable at a charge of +4, +2 and 0. A level counts here however deep it is, and needn't dope the crystal. Further charges may be stable in each. Of the levels that can be compared, (+4/+2) differs most: r²SCAN and HSE06 put it 41% and 42% of the way up their gaps, and differ by 1% of the gap. These results aren't independent: the hybrid starts from r²SCAN's structures and spins and tries no other charge, and r²SCAN takes HSE06's band edges. The defect wasn't calculated in DD-RSH-CAM."]}, "run_times": {"this_property": ["Our DFT code, r²SCAN single point (40 atoms, 3×3×3 k-mesh): 7 s on 4 vCPUs (AMD EPYC).", "Our DFT code, HSE06 single point with band energies (40 atoms, 3×3×3 k-mesh, bands at 4 k-points): 1.7 min on 32 vCPUs (AMD EPYC).", "Our DFT code, r²SCAN single point with band energies (40 atoms, 32 k-points, bands at 4 k-points): 18 s on 4 vCPUs (AMD EPYC).", "Our DFT code, r²SCAN DFPT Γ-point phonons, permittivity and Born charges with their ground state (40 atoms, 3×3×3 k-mesh, further k-points of its own for the field's response): 2.6 min on 16 vCPUs (AMD EPYC).", "pydefect, finite-size charge corrections, 68 runs: 2 to 6 s each on 4 vCPUs, summing to 2.5 min.", "Its runs, timed or not, include those on the perfect crystal, and the semilocal search for the defect's structures."]}}